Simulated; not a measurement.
{"formula": "HfGaAl2", "space_group": "I4/mmm", "property": "relaxed structure and formation energy", "method": {"name": "r²SCAN", "program": "dft", "known_error": "On alloys and other crystals with few anions or none in our tests, it missed measured formation enthalpies by 0.05 eV per atom and volumes by 1.5% on average. Its competing phases and elements may have used any of our builds. Put on one zero, their energies agreed within 0.13 meV per atom in nine of ten, but about one magnetic run in fifty ended in another state."}, "notes": ["A learned potential took the relaxation's first steps, and DFT finished it. No distortion of lower symmetry was looked for, except any that an order of spins or orbitals brings, so the crystal may be unstable against one.", "The values with spin–orbit coupling rest on a further run, with no atom moved. All the others leave it out.", "The hull is built from a list of measured and predicted phases of these elements, in the same method. Most of those were relaxed by a learned potential and then loosely by DFT, which in a few left the potential's cell as it was.", "In our tests the cohesive energies of 22 transition metals missed by 0.4 eV per atom on average, and a compound carries its elements' errors in proportion.", "The states at the Fermi level are averaged over about 0.1 eV.", "The formation energy is relative to hcp Hf, α-Ga and fcc Al.", "Our list of phases has no other structure of this formula, so none was compared."], "values": {"formation_energy_eV_per_atom": -0.451, "energy_above_hull_meV_per_atom": 0, "cohesive_energy_eV_per_atom": 4.55, "band_gap_eV": 0.0, "states_at_fermi_level_per_eV_per_atom": 0.27, "unenhanced_sommerfeld_coefficient_mJ_per_K2_per_mol_of_atoms": 0.63, "density_g_per_cm3": 7.38, "volume_Å3_per_atom": 17.0, "magnetic_order": "none", "formation_energy_with_spin_orbit_eV_per_atom": -0.451, "band_gap_with_spin_orbit_eV": 0.0, "states_at_fermi_level_with_spin_orbit_per_eV_per_atom": 0.27, "dimensions_of_bonding": 3, "is_polar": false, "nearest_neighbours_Å": {"Al–Al": 2.75, "Hf–Ga": 2.75}, "neighbours": {"Hf": "4 Ga at 2.75 Å and 8 Al at 2.97 Å [cuboctahedron]", "Ga": "4 Hf at 2.75 Å and 8 Al at 2.97 Å [cuboctahedron]", "Al": "4 Al at 2.75 Å, 4 Hf at 2.97 Å and 4 Ga at 2.97 Å [cuboctahedron]"}, "shortest_distances_of_other_pairs_Å": {"Hf–Hf": 3.89, "Ga–Ga": 3.89}, "lowest_mixture_of_other_formulas": [{"formula": "HfAl3", "space_group": "I4/mmm", "share_of_atoms": 0.5, "formation_energy_eV_per_atom": -0.439, "structure_is_from": "the Materials Project"}, {"formula": "HfGa2Al", "space_group": "I-4m2", "share_of_atoms": 0.5, "formation_energy_eV_per_atom": -0.445, "structure_is_by_analogy": true}], "energy_above_that_mixture_meV_per_atom": -9}, "structure": {"cell": {"a": 3.886, "c": 9.008}, "sites": [["Hf", "2a", 0, 0, 0], ["Ga", "2b", 0, 0, 0.5], ["Al", "4d", 0, 0.5, 0.25]], "relaxed_in": "r²SCAN", "before_relaxation": {"source": "a calculated one, made by putting other elements into a structure from the Materials Project or the Crystallography Open Database and relaxing it with the learned potential PET-OMat", "space_group": "I4/mmm", "cell": {"a": 3.916, "c": 9.037}, "sites": [["Hf", "2a", 0, 0, 0], ["Ga", "2b", 0, 0, 0.5], ["Al", "4d", 0, 0.5, 0.25]]}}, "notes_on_the_results": {"notes": ["The relaxed crystal is itself among the listed phases, one from Alexandria.", "No moments survive from a start with parallel spins."]}, "run_times": {"relaxation_and_ground_state": ["The learned potential PET-MAD, first guess at the structure, which DFT may not use (4 atoms): 13 s on 4 vCPUs (AMD EPYC).", "r²SCAN single point, 3 runs (4 atoms): from 5 s (128 k-points, spin-polarised) to 8 s (512 k-points, spin-polarised, light settings) on 4 vCPUs (AMD EPYC), summing to 18 s.", "r²SCAN relaxation (4 atoms, 576 k-points, 5 steps): 11 s on 4 vCPUs (AMD EPYC).", "r²SCAN relaxation (4 atoms, 3,200 k-points, 4 steps): 9 s on 16 vCPUs (AMD EPYC).", "r²SCAN single point with band energies (4 atoms, 600 k-points, bands at 278 k-points): 11 s on 4 vCPUs (AMD EPYC).", "r²SCAN single point with density of states (4 atoms, 2,025 k-points): 10 s on 4 vCPUs (AMD EPYC).", "r²SCAN+SOC single point with density of states (4 atoms, 2,025 k-points): 13 s on 16 vCPUs (AMD EPYC).", "Together these used 10 vCPU-minutes."]}}